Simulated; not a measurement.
{"formula": "C32H20Cl4Cu2N2O8", "space_group": "C2/m", "property": "band gap and magnetic moments under pressure", "method": {"name": "r²SCAN+rVV10, from cells of slightly less and more volume with the shape and atoms relaxed, at 0 K", "program": "dft", "known_error": "In our tests of r²SCAN on nine mostly stiff crystals without moments, the gap's dE/d ln V was on average 1.0 eV from the measured one and its dE/dP 7 meV per GPa, though a soft crystal's error per GPa can be many times that, and those tests say nothing of a magnet's slopes."}, "notes": ["Its molecules, chains or layers are only weakly bound to one another, so the modulus, and any slope per GPa, is rough.", "The remaining notes are on the crystal's structure and ground state.", "r²SCAN binds monovalent Cu in oxides too weakly against divalent Cu and the metal, by about 0.1 eV for each Cu atom in our test against measurement. So it makes Cu₂O unstable against CuO and Cu, though the real one is stable. r²SCAN binds monovalent Cu in halides too weakly against divalent Cu and the metal, by 0.3 to 0.5 eV for each Cu atom in our tests against measurement. So it makes the real CuCl, CuBr and CuI unstable, and halides with less Cu too stable.", "Without a U, the gap in r²SCAN+rVV10 of a compound with moments on an open d shell can be several times too narrow.", "r²SCAN+rVV10 can choose the wrong magnetic order, or give one to a crystal that really has none."], "structure": {"cell": {"a": 16.185, "b": 9.658, "c": 12.18, "beta": 122.84}, "sites": [["N", "4g", 0, 0.1432, 0], ["H", "8j", 0.0242, 0.2227, 0.7535], ["H", "8j", 0.1179, 0.2785, 0.4049], ["H", "8j", 0.1513, 0.1311, 0.1202], ["H", "8j", 0.1467, 0.2777, 0.6268], ["H", "8j", 0.2059, 0.2216, 0.878], ["Cu", "4g", 0, 0.3682, 0], ["C", "4i", 0.0142, 0, 0.739], ["C", "4i", 0.2172, 0, 0.8817], ["C", "4i", 0.3255, 0, 0.9435], ["C", "4i", 0.3554, 0, 0.364], ["C", "4i", 0.3896, 0, 0.6122], ["C", "4i", 0.4246, 0, 0.7536], ["C", "8j", 0.0639, 0.1258, 0.7773], ["C", "8j", 0.0838, 0.0718, 0.0666], ["C", "8j", 0.1227, 0.3753, 0.4528], ["C", "8j", 0.1396, 0.3743, 0.5772], ["C", "8j", 0.1658, 0.1248, 0.8487], ["O", "8j", 0.0599, 0.3836, 0.191], ["O", "8j", 0.1326, 0.3834, 0.0343], ["Cl", "4i", 0.1138, 0, 0.3599], ["Cl", "4i", 0.3438, 0, 0.2136]], "relaxed_in": "r²SCAN+rVV10", "starting_structure": "a measured one from the Crystallography Open Database"}, "values": {"gap_slope_with_pressure_meV_per_GPa": -112, "gap_slope_with_log_volume_eV": 1.3, "least_direct_gap_slope_with_log_volume_eV": 1.27, "log_moment_slope_with_log_volume": null, "hydrostatic_bulk_modulus_GPa": 11.6}, "ground_state": {"method": "r²SCAN+rVV10", "program": "dft", "energy_above_hull_meV_per_atom": 265, "band_gap_eV": 1.37, "magnetic_order": "antiferromagnetic"}, "notes_on_the_results": {"notes": ["With 2% less and more volume (steps of 0.02 in ln V), and the shape and atoms relaxed, in the same magnetic order, the pressure changes by +0.27 and −0.19 GPa, which is a bulk modulus of 11.6 GPa. Each 1% of volume changes a by 0.17%, b by 0.20% and c by 0.14%, and the angles too.", "The r²SCAN+rVV10 gap changes by −25 meV when squeezed and by +27 meV when stretched, so dE/d ln V is 1.30 eV and dE/dP is −112.4 meV per GPa.", "The least direct gap changes by −24 meV when squeezed and by +26 meV when stretched, so its dE/d ln V is 1.27 eV and its dE/dP is −109.9 meV per GPa.", "The moments are too weak for a slope, at 0.032 μB per atom. From the squeezed cell to the stretched one, the integral of the spin density's size is 0.032, 0.032 and 0.032 μB per atom."]}, "run_times": {"this_property": ["r²SCAN+rVV10 relaxation in a fixed cell, 9 runs (68 atoms, 48 k-points, spin-polarised): from 58 s (1 step) to 10 min (8 steps) on 16 vCPUs, summing to 50 min.", "r²SCAN+rVV10 single point with band energies, 3 runs (68 atoms, 48 k-points, spin-polarised): from 2.1 min (bands at 32 k-points) to 3.0 min (bands at 45 k-points) on 16 vCPUs (Intel Xeon), summing to 7.6 min.", "Together these used 15 vCPU-hours."]}}